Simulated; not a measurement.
{"formula": "CuAlTe2", "space_group": "I-42d", "property": "point defect", "of": {"defect": "Al on Cu's site"}, "method": {"name": "r²SCAN+rVV10 supercell at one k-point, searched from several starting structures in PBEsol, corrected for its size, and set against HSE06's band edges", "program": "VASP 6.6.1, with our DFT code for the band edges and the permittivity, and pydefect 0.10.1 for the correction", "known_error": "This sort of defect wasn't checked systematically, but donors' levels deeper than 0.1 eV were 0.4 eV from measured ones on average, and anion vacancies' 0.6 eV; formation energies were 0.5 eV off for Schottky and Frenkel pairs, nearly all in halides, and a like calculation of neutral oxygen vacancies was 0.8 eV off."}, "notes": ["Charges from +2 to −4 were calculated, in a supercell of 48 atoms whose images lie 11.2 Å apart. There, at one mean-value k-point, away from Γ, VASP relaxed 22 defect structures with PBEsol, and then, with r²SCAN+rVV10, the best at each charge that the defect held. A relaxation stops, often at its first step in the second functional, once it is predicted to gain under 4 meV more in the first or 8 meV in the second, and that gain is counted. One that runs out of steps may have up to 50 meV left. The size correction (after Kumagai and Oba) uses a static permittivity of 9.9 to 10.3 by axis.", "The remaining notes are on the crystal's structure and ground state.", "r²SCAN+rVV10 puts Cu's and Ag's filled d levels too high, so such a compound's gap is typically 0.6 to 1.1 eV too narrow, and can close.", "With spin–orbit coupling a gap in r²SCAN+rVV10 is usually too narrow, so it needn't be nearer the real one than the gap without."], "caution": "Some of these results are doubtful; see the notes after them.", "values": {"host_band_gap_eV": 2.26, "stable_charges": [2, 0, -4], "further_charges_may_be_stable": true, "transition_levels": [{"charges": "+2/0", "above_valence_band_eV": 1.11, "below_conduction_band_eV": 1.15}, {"charges": "0/-4", "above_valence_band_eV": 2.22, "below_conduction_band_eV": 0.04}], "formation_energy_with_fermi_level_at_valence_band_top_eV": {"+2": -0.07, "+1": 1.33, "0": 2.16, "-1": 4.4, "-2": 6.66, "-3": 9.02, "-4": 11.04}, "formation_energy_with_fermi_level_in_mid_gap_eV": 2.16, "growth_for_these_energies": {"favours_the_defect": "most", "chemical_potentials_from_elements_at_0_K_eV": {"Al": -0.65, "Cu": -0.05}, "in_equilibrium_with": ["solid CuAl₅Te₈ (structure by analogy)", "solid Cu₃Al from the Materials Project"]}, "opposite_growth": {"chemical_potentials_from_elements_at_0_K_eV": {"Al": -1.45, "Cu": -0.13}, "in_equilibrium_with": ["solid CuTe from the Materials Project"], "adds_to_formation_energy_eV": 0.72}, "capture_of_a_carrier": {"charge_before": 1, "captures": "hole", "zero_phonon_line_eV": 1.4, "relaxation_energy_eV": 1.21, "mean_phonon_energy_meV": null, "huang_rhys_factor": null, "classical_barrier_to_nonradiative_capture_eV": null, "emission_peak_if_radiative_eV": null, "emission_width_at_300_K_eV": null}}, "structure": {"cell": {"a": 6.014, "c": 11.955}, "sites": [["Cu", "4a", 0, 0, 0], ["Al", "4b", 0, 0, 0.5], ["Te", "8d", 0.2408, 0.25, 0.125]], "relaxed_in": "r²SCAN+rVV10", "starting_structure": "a calculated one from the Materials Project"}, "ground_state": {"method": "r²SCAN+rVV10", "program": "our DFT code", "energy_above_hull_meV_per_atom": 0, "magnetic_order": "none"}, "notes_on_the_results": {"notes": ["Aligned by the mean electrostatic potential, HSE06's valence-band top lies 0.48 eV below r²SCAN+rVV10's, and its conduction-band bottom 0.07 eV above r²SCAN+rVV10's, whose gap is 1.71 eV with the supercell's settings. These values leave out spin–orbit coupling, which narrows the ground state's gap by 0.16 eV. Unless it is said below, a deep level stays put while those edges move, so its depth changes by that edge's shift.", "The level (+2/0) takes more than one electron at once (negative U), and there the charge +1 lies 0.28 eV higher. The level (0/−4) takes more than one electron at once (negative U), and there the charge −1 lies 0.02 eV higher, −2 lies 0.06 eV higher and −3 lies 0.20 eV higher.", "At a charge of +2, it has 4 Te at 2.63 Å, where Cu had 4 Te at 2.57 Å. At a charge of 0, it has 1 Cu at 2.68 Å, 3 Te at 2.76 to 2.88 Å and 2 Al at 2.79 to 2.85 Å, where Cu had 4 Te at 2.57 Å, and lies 2.1 Å off the site. At a charge of −4, it has 3 Al at 2.63 to 2.76 Å and 3 Te at 2.76 Å, where Cu had 4 Te at 2.57 Å, and lies 1.6 Å off the site, and one Te atom has moved 1.0 Å away from the defect's site.", "At a charge of −2 it or the atoms near it can rearrange, but the best such structure that was found misses being stable by 0.06 eV where it comes nearest: it has 2 Al at 2.56 to 2.76 Å, 1 Cu at 2.59 Å and 3 Te at 2.71 to 2.93 Å, where Cu had 4 Te at 2.57 Å, and lies 2.1 Å off the site.", "At a charge of +1 the defect can capture a hole from the valence-band top, which frees 1.40 eV. The atoms then rearrange, by 11.0 amu^½ Å in mass-weighted distance, and give 1.21 eV to phonons, so the emission peaks at 0.19 eV. An atom moves by 1.5 Å or more, so that distance is too long if a like site lies nearer. By the forces that set off that motion, the phonons' mean energy is 7 meV, and so the Huang–Rhys factor is 181. That makes the band 0.21 eV wide at half its height in the cold, and 0.59 eV at 300 K. The two states' parabolas cross 0.01 eV up, which is the classical barrier to capture without light. Any error in HSE06's gap passes into these energies. This capture is at the level (+2/+1), 1.40 eV above the valence-band top and 0.86 eV below the conduction-band bottom. That isn't among the levels above, since the state at a charge of +1 misses being stable by 0.28 eV where it comes nearest. In that state, with one unpaired electron and 43% of the atoms' spin on one Al and one Cu, it has 1 Cu at 2.58 Å, 3 Te at 2.67 to 2.75 Å and 2 Al at 3.06 to 3.10 Å, where Cu had 4 Te at 2.57 Å, and lies 1.9 Å off the site. One pair of parabolas doesn't describe so long a move, so the phonons' energy, the Huang–Rhys factor and the barrier can't be trusted. By these energies so much of what the capture frees goes to phonons that it would hardly give light, so its peak and width are only for information. In our tests in GaN, this method's emission peaks were 0.15 to 0.9 eV too low.", "At a charge of −4 at least one starting structure didn't settle, or rearranged the whole cell, and is left out. That near the conduction-band bottom, and at so high a charge, (0/−4) may not lie in the gap at all, given the error of the correction for the cell's size.", "With the Fermi level less than 0.04 eV above the valence-band top its energy is below zero, so it would form until it had pushed the Fermi level back.", "The size correction reaches 1.8 eV, so the energy at a charge of −4 is less sure. The level (0/−4) lies inside r²SCAN's own conduction band, and would leave the gap if it moved with that edge to HSE06's. At a charge of 0 it has moved so far that it is really an interstitial beside a vacancy. This Al has its usual valence at a charge of +2, so at −4 the last electrons may be trapped on the host's atoms beside it. Only the nearest neighbours are listed, so longer bonds may be left out."]}, "run_times": {"this_property": ["Our DFT code, r²SCAN single point, 2 runs (8 atoms): 8 s (75 k-points) and 12 s (200 k-points) on 4 vCPUs (AMD EPYC).", "Our DFT code, r²SCAN single point with band energies, 3 runs (8 atoms): from 6 s (5×5×5 k-mesh, bands at 4 k-points) to 10 s (75 k-points, bands at 49 k-points) on 4 vCPUs (AMD EPYC), summing to 23 s.", "Our DFT code, HSE06 single point with band energies (8 atoms, 75 k-points, bands at 4 k-points): 73 s on 16 vCPUs (AMD EPYC).", "Our DFT code, r²SCAN DFPT Γ-point phonons, permittivity and Born charges with their ground state (8 atoms, 75 k-points, 7×7×7 k-mesh for the density and further k-points of its own for the field's response): 46 s on 16 vCPUs (AMD EPYC).", "pydefect, finite-size charge corrections, 27 runs: 2 to 3 s each on 4 vCPUs (AMD EPYC), summing to 63 s.", "Its runs, timed or not, include those on the perfect crystal, and any on an element, but not those behind its hull of competing phases."]}}